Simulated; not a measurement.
{"formula": "La2OSeF2", "space_group": "R-3m", "property": "Raman spectrum", "method": {"name": "harmonic modes at Γ, from force constants, Born charges and Raman tensors by perturbation theory in r²SCAN, with Placzek's formula for a powder's areas at 532 nm and 300 K, off resonance", "program": "The DFT code, with our own scripts for the modes, their symmetries and their areas", "known_error": "In our tests on 40 insulators, half of 110 measured Raman lines were met within 1.4%, and nine in ten within 7%; the line of largest area was the one that is measured strongest in 8 of 10 crystals (whose spectra we took from memory), and no efficiency was set against a measured one."}, "notes": ["Strongest means of largest area. Widths aren't calculated, and a narrow line may stand taller.", "Only a few kinds of bond are examined in naming a mode's motion, so it may also stretch others.", "The remaining notes are on the crystal's structure and ground state.", "The gap in r²SCAN is typically 20 to 30% too narrow, by our tests."], "caution": "The crystal's structure or ground state is in some doubt; see the notes after the results.", "structure": {"cell": {"a": 4.154, "c": 44.643}, "sites": [["La", "6c", 0, 0, 0.1332], ["La", "6c", 0, 0, 0.2934], ["O", "6c", 0, 0, 0.1862], ["Se", "6c", 0, 0, 0.4207], ["F", "6c", 0, 0, 0.0358], ["F", "6c", 0, 0, 0.348]], "relaxed_in": "r²SCAN", "starting_structure": "a calculated one from the Open Quantum Materials Database"}, "values": {"lines_allowed_by_symmetry": 12, "strongest_line_cm-1": 315, "strongest_line_percent_of_area": 27, "strongest_line_efficiency_1e-9_per_cm_per_sr": 130, "total_efficiency_1e-9_per_cm_per_sr": 460, "lines": [{"frequency_cm-1": 60, "symmetry": "Eg", "area_percent_of_strongest": 42, "kinetic_energy_and_motion": "La 67%, Se 27%"}, {"frequency_cm-1": 92, "symmetry": "Eg", "area_percent_of_strongest": 14, "kinetic_energy_and_motion": "La 88%"}, {"frequency_cm-1": 116, "symmetry": "A1g", "area_percent_of_strongest": 21, "kinetic_energy_and_motion": "La 48%, Se 34%, F 18%"}, {"frequency_cm-1": 124, "symmetry": "Eg", "area_percent_of_strongest": 21, "kinetic_energy_and_motion": "Se 63%, La 37%"}, {"frequency_cm-1": 171, "symmetry": "A1g", "area_percent_of_strongest": 21, "kinetic_energy_and_motion": "La 48%, Se 27%, F 25%"}, {"frequency_cm-1": 218, "symmetry": "A1g", "area_percent_of_strongest": 18, "kinetic_energy_and_motion": "La 57%, Se 31%"}, {"frequency_cm-1": 243, "symmetry": "A1g", "area_percent_of_strongest": 20, "kinetic_energy_and_motion": "F 46%, La 46%"}, {"frequency_cm-1": 249, "symmetry": "Eg", "area_percent_of_strongest": 5, "kinetic_energy_and_motion": "F 95%; stretches La–F"}, {"frequency_cm-1": 300, "symmetry": "A1g", "area_percent_of_strongest": 30, "kinetic_energy_and_motion": "F 99%; stretches La–F"}, {"frequency_cm-1": 315, "symmetry": "Eg", "area_percent_of_strongest": 100, "kinetic_energy_and_motion": "O 99%; stretches La–O"}, {"frequency_cm-1": 369, "symmetry": "Eg", "area_percent_of_strongest": 22, "kinetic_energy_and_motion": "F 97%; stretches La–F"}, {"frequency_cm-1": 381, "symmetry": "A1g", "area_percent_of_strongest": 52, "kinetic_energy_and_motion": "O 98%; stretches La–O"}], "optical_modes_by_where_symmetry_allows_them": {"Raman": "6A1g + 6Eg", "infrared": "5A2u + 5Eu"}, "mean_electronic_permittivity": 4.55}, "ground_state": {"method": "r²SCAN", "program": "dft", "energy_above_hull_meV_per_atom": 16, "magnetic_order": "none"}, "notes_on_the_results": {"notes": ["For the three strongest lines, the sites with at least 15% of the kinetic energy are: O (99%) in the Eg line at 315 cm⁻¹; O (98%) in the A1g line at 381 cm⁻¹; La2 (56%) and Se (27%) in the Eg line at 60 cm⁻¹. An element's sites are numbered in the structure's order.", "A separate calculation of its harmonic spectrum, by frozen waves, found no imaginary mode at its own wavevectors.", "The remaining notes are on the crystal's structure and ground state.", "The crystal lies 16 meV per atom above another structure of this formula, one from OQMD in space group P6_3/m."]}, "run_times": {"this_property": ["r²SCAN DFPT Γ-point phonons, permittivity and Born charges with their ground state (12 atoms, 49 k-points, further k-points of its own for the field's response): 29 s on 16 vCPUs (AMD EPYC).", "r²SCAN DFPT Raman tensors and χ⁽²⁾ with their ground state (12 atoms, 16 k-points, 256-point k-mesh for the density and further k-points of its own for the field's response): 96 s on 16 vCPUs (AMD EPYC).", "Together these used 33 vCPU-minutes."]}}